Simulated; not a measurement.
{"formula": "K2AgLaBr6", "space_group": "P2_1/c", "property": "refractive index and optical absorption", "method": {"name": "r²SCAN+rVV10 by independent particles, moved to HSE06's gap, without excitons, local fields, phonons or spin–orbit coupling", "program": "dft", "known_error": "In our tests on 54 crystals with direct gaps over 1.2 eV, it missed the refractive index measured below the gap by 3% on average, while Abbe numbers were about a quarter too high, and absorption near the edge was often only half the measured."}, "notes": ["r²SCAN+rVV10 misplaces the f levels of La, so the transitions from or to them are unreliable.", "The onsets rest on HSE06's gap, which is too narrow in such halides, and leave out excitons, which lower a real edge and so take back part of that error. In our tests on five, that gap lay from 1.5 eV under the measured edge of absorption to 0.3 above it.", "Coordinates of k are in the reciprocal axes of the conventional cell.", "The remaining notes are on the crystal's structure and ground state.", "r²SCAN+rVV10 puts Cu's and Ag's filled d levels too high, so such a compound's gap is typically 1 to 2 eV too narrow, and can close."], "caution": "Some of these results are doubtful; see the notes after them.", "values": {"refractive_index_at_long_wavelengths": 1.83, "electronic_permittivity": 3.33, "refractive_index_at_589_nm": 1.87, "refractive_index_at_589_nm_by_polarisation": {"at 25° from a": 1.86, "at 57° from c": 1.87, "along b": 1.87}, "birefringence_at_long_wavelengths": 0.013, "birefringence_at_589_nm": 0.015, "abbe_number": 28, "onset_of_direct_absorption_at_1_per_μm_eV": 4.75, "onset_above_band_gap_eV": 0.26, "onset_of_direct_absorption_at_10_per_μm_eV": 4.92, "direct_absorption_at_589_nm_per_μm": 0, "efficiency_of_an_ideal_solar_cell_0.5_μm_thick_by_direct_absorption_percent": 0.0}, "structure": {"cell": {"a": 7.427, "b": 8.096, "c": 12.951, "beta": 122.87}, "sites": [["K", "4e", 0.2065, 0.0936, 0.7448], ["Ag", "2a", 0, 0, 0], ["La", "2d", 0.5, 0, 0.5], ["Br", "4e", 0.1196, 0.1905, 0.4421], ["Br", "4e", 0.2606, 0.6888, 0.442], ["Br", "4e", 0.3653, 0.032, 0.2426]], "relaxed_in": "r²SCAN+rVV10", "starting_structure": "a calculated one from the Alexandria database"}, "ground_state": {"method": "r²SCAN+rVV10", "program": "dft", "energy_above_hull_meV_per_atom": 52, "magnetic_order": "none"}, "notes_on_the_results": {"notes": ["Every transition is moved up by 0.96 eV, which makes the least direct gap 4.65 eV, as in HSE06. The band gap in HSE06 is 4.49 eV, and without phonons nothing is absorbed between the two.", "The transition across r²SCAN+rVV10's least direct gap, at the zone-boundary point k = (0, 0.5, 0.5), is forbidden or nearly so: its Kane energy 2|p|²/m is under 0.01 eV. The first transition at that point whose mean Kane energy is 1 eV or more lies 0.64 eV higher.", "The polarisations' onsets lie close together: their spread, from where one reaches 1 per μm to where all do, is 0.02 eV.", "Up to 12 eV, the mean ε₂, smoothed by 0.1 eV, has peaks of 4.5 at 6.5 eV, 4.1 at 7.2 eV and 4.1 at 9.7 eV.", "Spin–orbit coupling, which is left out, narrows the band gap by 0.10 eV, and may move the onsets by as much."]}, "run_times": {"this_property": ["HSE06 single point with band energies (20 atoms, 8 k-points, bands at 7 k-points): 1.8 min on 16 vCPUs (Intel Xeon).", "r²SCAN+rVV10 single point with independent-particle optics (20 atoms, 24 k-points, 12-point k-mesh for the optics, 227 bands, k·p interpolation between the k-points): 3.9 min on 4 vCPUs (Intel Xeon).", "r²SCAN+rVV10 single point with independent-particle optics (20 atoms, 24 k-points, 1 k-point for the optics, 78 empty bands): 43 s on 16 vCPUs (Intel Xeon).", "Together these used 55 vCPU-minutes."]}}